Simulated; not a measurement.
{"formula": "Hf4InAlC2", "space_group": "P-3m1", "property": "relaxed structure and formation energy", "method": {"name": "r²SCAN", "program": "dft", "known_error": "On alloys and other crystals with few anions or none in our tests, it missed measured formation enthalpies by 0.05 eV per atom and volumes by 1.5% on average. Its competing phases and elements may have used any of our builds. Put on one zero, their energies agreed within 0.13 meV per atom in nine of ten, but about one magnetic run in fifty ended in another state."}, "notes": ["A learned potential took the relaxation's first steps, and DFT finished it. No distortion of lower symmetry was looked for, except any that an order of spins or orbitals brings, so the crystal may be unstable against one.", "The values with spin–orbit coupling rest on a further run, with no atom moved. All the others leave it out.", "The hull is built from a list of measured and predicted phases of these elements, in the same method. Most of those were relaxed by a learned potential and then loosely by DFT, which in a few left the potential's cell as it was.", "In our tests the cohesive energies of 22 transition metals missed by 0.4 eV per atom on average, and a compound carries its elements' errors in proportion.", "The states at the Fermi level are averaged over about 0.1 eV.", "A label such as Hf1 counts that element's sites, in the structure's order.", "Our list of phases has no other structure of this formula, so none was compared."], "structure": {"cell": {"a": 3.29, "c": 29.139}, "sites": [["Hf", "2d", "1/3", "2/3", 0.0426], ["Hf", "2d", "1/3", "2/3", 0.2024], ["Hf", "2d", "1/3", "2/3", 0.542], ["Hf", "2d", "1/3", "2/3", 0.7131], ["In", "2d", "1/3", "2/3", 0.3726], ["Al", "2d", "1/3", "2/3", 0.8774], ["C", "1a", 0, 0, 0], ["C", "1b", 0, 0, 0.5], ["C", "2c", 0, 0, 0.2454]], "relaxed_in": "r²SCAN", "before_relaxation": {"source": "a calculated one, made by putting other elements into a structure from the Materials Project or the Crystallography Open Database and relaxing it with the learned potential PET-OMat", "space_group": "P-3m1", "cell": {"a": 3.299, "c": 29.274}, "sites": [["Hf", "2d", "1/3", "2/3", 0.0424], ["Hf", "2d", "1/3", "2/3", 0.2026], ["Hf", "2d", "1/3", "2/3", 0.542], ["Hf", "2d", "1/3", "2/3", 0.713], ["In", "2d", "1/3", "2/3", 0.3725], ["Al", "2d", "1/3", "2/3", 0.8775], ["C", "1a", 0, 0, 0], ["C", "1b", 0, 0, 0.5], ["C", "2c", 0, 0, 0.2451]]}}, "values": {"formation_energy_eV_per_atom": -0.793, "energy_above_hull_meV_per_atom": 27, "cohesive_energy_eV_per_atom": 6.63, "band_gap_eV": 0.0, "states_at_fermi_level_per_eV_per_atom": 0.26, "unenhanced_sommerfeld_coefficient_mJ_per_K2_per_mol_of_atoms": 0.61, "density_g_per_cm3": 10.7, "volume_Å3_per_atom": 17.07, "magnetic_order": "none", "formation_energy_with_spin_orbit_eV_per_atom": -0.795, "band_gap_with_spin_orbit_eV": 0.0, "states_at_fermi_level_with_spin_orbit_per_eV_per_atom": 0.26, "dimensions_of_bonding": 3, "is_polar": false, "nearest_neighbours_Å": {"Hf–C": 2.25, "Hf–Al": 3.0, "Hf–In": 3.13}, "neighbours": {"Hf1 and Hf2": "3 C at 2.27 to 2.28 Å, 3 Al at 3.00 to 3.01 Å and 9 Hf at 3.11 to 3.29 Å", "Hf3 and Hf4": "3 C at 2.25 to 2.26 Å, 9 Hf at 3.10 to 3.29 Å and 3 In at 3.13 to 3.14 Å", "In": "6 Hf (3 at 3.13 and 3 at 3.14 Å) and 6 In at 3.29 Å [anticuboctahedron]", "Al": "6 Hf (3 at 3.00 and 3 at 3.01 Å) and 6 Al at 3.29 Å [anticuboctahedron]", "C1, C2 and C3": "6 Hf at 2.25 to 2.28 Å [CHf₆ octahedron, angles 87 to 94°]"}, "lowest_mixture_of_other_formulas": [{"formula": "Hf3InC2", "space_group": "P6_3/mmc", "share_of_atoms": 0.75, "formation_energy_eV_per_atom": -0.935, "structure_is_from": "Alexandria"}, {"formula": "Hf6Al7", "space_group": "R-3m", "share_of_atoms": 0.163, "formation_energy_eV_per_atom": -0.489, "structure_is_from": "Alexandria"}, {"formula": "Hf4Al3", "space_group": "P6/mmm", "share_of_atoms": 0.087, "formation_energy_eV_per_atom": -0.446, "structure_is_from": "the Materials Project"}], "energy_above_that_mixture_meV_per_atom": 27}, "notes_on_the_results": {"notes": ["Through its 3 C, each Hf shares edges with 3 Hf, and corners with 9 Hf (Hf–C–Hf 93 to 180°). That count leaves out In and Al.", "The formation energy is relative to hcp Hf, tetragonal In, fcc Al and graphite.", "No lower state came from starting with parallel spins."]}, "run_times": {"relaxation_and_ground_state": ["The learned potential PET-MAD, first guess at the structure, which DFT may not use (16 atoms): 13 s on 4 vCPUs (Intel Xeon).", "r²SCAN single point, 2 runs (16 atoms): 9 s (144 k-points, light settings) and 18 s (49 k-points, spin-polarised) on 4 vCPUs (AMD EPYC).", "r²SCAN single point, 3 runs (16 atoms): from 8 s (144 k-points, spin-polarised, light settings) to 11 s (441 k-points) on 16 vCPUs (AMD EPYC), summing to 28 s.", "r²SCAN relaxation (16 atoms, 144 k-points, 5 steps): 13 s on 16 vCPUs (AMD EPYC).", "r²SCAN single point with band energies (16 atoms, 225 k-points, bands at 107 k-points): 21 s on 16 vCPUs (AMD EPYC).", "r²SCAN single point with density of states (16 atoms, 81 k-points, 648-point k-mesh for the density of states): 10 s on 16 vCPUs (AMD EPYC).", "r²SCAN+SOC single point with density of states (16 atoms, 81 k-points, 648-point k-mesh for the density of states): 28 s on 16 vCPUs (AMD EPYC).", "Together these used 29 vCPU-minutes."]}}